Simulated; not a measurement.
{"formula": "TlPbMnCl5", "space_group": "C2/c", "property": "Bader charges", "method": {"name": "r²SCAN+U+rVV10 (U = 1.7 eV on Mn), with Bader's analysis of the density", "program": "our DFT code", "known_error": "In our tests on over 100 crystals, our DFT code's and VASP's mean charges of an element differed by 0.01 e in the median, and by about 0.3 e at most, in perchlorates, where our DFT code's match a calculation with all the electrons."}, "notes": ["A Bader charge is not an oxidation state: in a salt it's usually smaller, and in an alloy it also counts how the atoms share the space.", "Our own script averages the atoms' charges, and gives any maximum of the density on a bond between two like atoms of a non-metal or metalloid to those atoms.", "The values leave out spin–orbit coupling.", "The remaining notes are on the crystal's structure and ground state.", "In our tests on five chlorides and bromides, the gap in r²SCAN with a U was up to 1.5 eV too narrow.", "With spin–orbit coupling a gap in r²SCAN+U+rVV10 is usually too narrow, so it needn't be nearer the real one than the gap without.", "r²SCAN+U+rVV10 can choose the wrong magnetic order, or give one to a crystal that really has none."], "values": {"mean_charges_e": {"Tl": 0.79, "Pb": 1.35, "Mn": 1.42, "Cl": -0.71}, "mean_basin_volumes_Å3": {"Tl": 33.3, "Pb": 24.4, "Mn": 14.3, "Cl": 34.5}}, "structure": {"cell": {"a": 8.904, "b": 12.398, "c": 9.683, "beta": 112.3}, "sites": [["Tl", "4e", 0, 0.355, 0.25], ["Pb", "4a", 0, 0, 0], ["Mn", "4e", 0, 0.6815, 0.25], ["Cl", "4e", 0, 0.111, 0.25], ["Cl", "8f", 0.1311, 0.2085, 0.63], ["Cl", "8f", 0.1707, 0.4271, 0.9521]], "relaxed_in": "r²SCAN+U+rVV10 (U = 1.7 eV on Mn)", "starting_structure": "a calculated one from the Alexandria database"}, "ground_state": {"method": "r²SCAN+U+rVV10", "program": "our DFT code", "energy_above_hull_meV_per_atom": 96, "magnetic_order": "antiferromagnetic"}, "run_times": {"this_property": ["Our DFT code, r²SCAN+U+rVV10 single point with Bader charges (16 atoms, 84 k-points, spin-polarised): 96 s on 16 vCPUs (Intel Xeon)."]}}